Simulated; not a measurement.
{"formula": "Sr3Au6Sn5", "space_group": "Pmmn", "property": "plasma frequency and Fermi velocity", "method": {"name": "r²SCAN", "program": "The DFT code and BoltzTraP2 26.3.1", "known_error": "In our tests on 28 metals, its plasma frequencies missed the measured ones by 13% in the median and were mostly too high, most of all in the magnets Fe and FeSn, at 1.7 and 2.6 times the measured."}, "notes": ["BoltzTraP2 interpolated the bands from 7130 irreducible k-points. The sums over the Fermi surface are at 300 K, without spin–orbit coupling. The plasma frequency is Drude's, unscreened. All electrons are taken to have one mean free path λ, which isn't calculated. Correlations that make electrons heavier are left out."], "structure": {"origin_choice": 2, "cell": {"a": 4.66, "b": 13.865, "c": 10.531}, "sites": [["Sr", "2a", 0.25, 0.25, 0.2413], ["Sr", "4e", 0.25, 0.5657, 0.2494], ["Au", "2b", 0.25, 0.75, 0.0378], ["Au", "2b", 0.25, 0.75, 0.4873], ["Au", "4e", 0.25, 0.1084, 0.983], ["Au", "4e", 0.25, 0.5742, 0.6225], ["Sn", "2a", 0.25, 0.25, 0.7902], ["Sn", "4e", 0.25, 0.1212, 0.5243], ["Sn", "4e", 0.25, 0.5796, 0.8852]], "relaxed_in": "r²SCAN", "starting_structure": "a calculated one from the Alexandria database"}, "values": {"plasma_frequency_eV": 3.34, "rms_fermi_velocity_1e5_m_per_s": 5.25, "resistivity_times_mean_free_path_1e-16_ohm_m2": 26.1, "lowest_plasma_frequency_eV": 2.58, "highest_plasma_frequency_eV": 4.17, "resistivity_times_mean_free_path_along_best_axis_1e-16_ohm_m2": 16.5, "resistivity_times_mean_free_path_along_worst_axis_1e-16_ohm_m2": 39.0}, "ground_state": {"method": "r²SCAN", "program": "dft", "energy_above_hull_meV_per_atom": 22, "magnetic_order": "none"}, "notes_on_the_results": {"notes": ["The plasma frequency is 4.17 eV along a, 3.06 along c and 2.58 along b, with a root mean square of 3.34. On their own k-mesh, these sums have 0.38 states per eV and atom at the Fermi level.", "The resistivity times λ is 16.5 × 10⁻¹⁶ Ω m² along a, 34.7 along c and 39.0 along b, with a harmonic mean of 26.1."]}, "run_times": {"this_property": ["r²SCAN single point with band energies, 32 runs (28 atoms, 72 k-points): from 40 s (bands at 69 k-points) to 13 min (bands at 320 k-points) on 16 vCPUs, summing to 2.3 h.", "BoltzTraP2, band interpolation and Boltzmann transport, 6 runs (28 atoms): from 2 s (15 bands, 30 irreducible k-points) to 44 s (16 bands, 2,660 irreducible k-points) on 4 vCPUs, summing to 70 s.", "BoltzTraP2, band interpolation and Boltzmann transport (28 atoms, 16 bands, 7,130 irreducible k-points): 2.8 min on 32 vCPUs (Intel Xeon).", "Together these used 38 vCPU-hours."]}}